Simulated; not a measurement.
{"film": "amorphous Ta₂O₅", "guest": "Zr", "charge": "+4", "method": "Plane-wave PAW DFT in our DFT code, at Γ, in fixed periodic cells with one added atom of the guest. Many starts were proposed by a learned potential, and r²SCAN found every structure here, with a cutoff of 330 eV, coarse grids and a held total spin. Energies are single points at those structures, with a free spin and the program's search for lower electronic states, in r²SCAN, r²SCAN+rVV10 and PBEsol at 570 eV, and in HSE06 and DD-PBE0 at 510 eV. (The cutoffs are smooth, and the program's warnings quote their upper ends, 10% higher.) Another method may prefer another site, spin or path than r²SCAN's. DD-PBE0 is PBE0 with 1/ε∞ of exact exchange, here 0.23. A full shell with a wide gap was tested for a magnetic state only in r²SCAN. There is no spin–orbit coupling, and no thermal or zero-point term. A cell's highest filled and lowest empty Kohn–Sham levels are given where they lie at the guest, shifted for its images, which can put them outside the gap.", "cells": "The film is modelled by 6 periodic cells, with no surface, which were chosen from 8 for a low energy and a wide gap. First the learned potential PET-MAD-S 1.6 quenched them from the melt at a median rate of about 70 K/ps, with springs to keep hot anions from pairing. r²SCAN, in an earlier build of our DFT code, then aged each by keeping whichever of over 100 local disturbances lowered it, and r²SCAN+rVV10 relaxed it to zero stress. This record uses 3 of them.", "check_against_measurements": "This film and charge haven't been checked. In the method's main check, which it missed, singly charged ions' barriers in SiO₂ and As₂Se₃ were about a quarter too low. Six looser comparisons were from 56% too low to 31% too high, and four disputed or doubtful measurements were missed by factors of 2 to 9.", "known_errors": "Cells' barriers scatter by a median 21% of their mean. A missed chain leaves a barrier too high, and a missed site too low. Searched twice as hard from another seed, 11 barriers under 2.8 eV moved by a mean of 7% (37% at worst). Higher ones are usually too high: 11 moved by a mean of 12% (39% at worst), mostly downwards. The RPA, at r²SCAN's structures, differed from 113 full shells' barriers by a mean of 4%, and VASP's r²SCAN from 14 barriers by 1%. In cells four times as large, 9 barriers at charge +1 moved by a mean of 1.4%, and 3 other saddles weren't found again. Real films have rarer and deeper traps, and other defects, than a few small cells do.", "film_alone": {"atoms_in_a_cell": {"O": 75, "Ta": 30}, "density_g_per_cm3": 7.82, "r²SCAN_permittivity_at_Γ_as_a_median_of_three_cells": {"static": 22.33, "optical": 4.35}, "gap_at_Γ_eV": {"r²SCAN": 3.74, "r²SCAN+rVV10": 3.73, "PBEsol": 3.27, "HSE06": 4.81, "DD-PBE0": 5.39}}, "definitions": "A cell's barrier is the highest top on the lowest chain of hops found that takes the guest from its lowest site to a site at least 10 Å away, and counts from the lowest site. The search, in r²SCAN, pulled the guest from the low sites in many directions, ran elastic bands between some of them, converged the saddles that mattered, and relaxed to both sides of each. The other methods were run only at the first site and r²SCAN's one or two highest tops, so they can miss their own highest. It's that atom's own barrier, with no field and no other defect. The charge is the whole cell's, and the barrier has no correction for its images. The film's strain energy is that of its atoms as they stand, with the guest taken away, over the untouched film. Its lasting change compares the last site with the first, each emptied and relaxed. Two of the film's atoms count as bonded up to 0.33 Å over their covalent radii's sum, unless both are Si, Ge, B or P and they share two or more N, O or C neighbours. A bond is listed as broken or made only if their distance also changes by over 0.5 Å, and a metal's contacts with metals, Si or Ge aren't listed.", "this_charge's_mean_energy_over_the_stablest_at_mid-gap_eV": {"r²SCAN": 0.0, "HSE06": 0.0}, "methods_spread_percent_of_r²SCAN's": 8, "methods_agree_on_the_cells'_order": true, "rates": {"about": "log₁₀ of the rate a second of such a move, from each method's mean barrier, with an assumed prefactor of 10¹³ a second, no field, and the film and the charge unchanged. An error of 0.2 eV is 1.5 powers of ten at 400 °C.", "100 °C": {"r²SCAN": -26.3, "r²SCAN+rVV10": -26.0, "PBEsol": -24.1, "HSE06": -27.2, "DD-PBE0": -27.1, "r²SCAN's_slowest_and_fastest_cells": [-29.4, -24.2]}, "400 °C": {"r²SCAN": -8.8, "r²SCAN+rVV10": -8.6, "PBEsol": -7.6, "HSE06": -9.3, "DD-PBE0": -9.2, "r²SCAN's_slowest_and_fastest_cells": [-10.5, -7.6]}}, "by_cell": {"cell 1": {"search": "5 paths that a learned potential proposed, 342 pulls and 11 bands met 178 sites and 51 converged saddles, in 15,671 force calls, of which the last 3,864 gained little or nothing.", "r²SCAN": {"lowest_site": {"film's_bonds_changed": {"broken": {"Ta–O": 3}, "made": {"Ta–O": 3}}, "guest's_Bader_charge_e": 2.72, "cell's_moment_μB": 0, "film's_strain_energy_eV": 5.92}, "highest_top": {"distance_from_the_lowest_site_Å": 7.0, "film's_bonds_changed_since_then": {"broken": {"Ta–O": 1}, "made": {"Ta–O": 2}}, "neighbours_Å": "O 1.98, O 2.01, O 2.11, O 2.17, O 2.22, O 2.33", "guest's_Bader_charge_e": 2.72, "cell's_moment_μB": 0, "film's_strain_energy_eV": 7.93}, "hops": [{"top_eV": 2.72, "neighbours_at_the_top_Å": "O 1.97, O 2.01, O 2.07, O 2.10, O 2.37, O 2.54", "next_site_eV": 2.09, "neighbours_there_Å": "O 1.95, O 2.01, O 2.10, O 2.11, O 2.15", "guest_moves_Å": 3.2, "film's_largest_move_Å": 0.7, "lesser_sites_passed": 3}, {"top_eV": 2.38, "neighbours_at_the_top_Å": "O 2.01, O 2.04, O 2.06, O 2.09, O 2.36, O 2.88", "next_site_eV": 1.59, "guest_moves_Å": 1.5, "film's_largest_move_Å": 0.6}, {"top_eV": 2.26, "neighbours_at_the_top_Å": "O 2.11, O 2.17, O 2.19, O 2.22, O 2.23, O 2.25, O 2.64, O 2.92", "next_site_eV": 1.63, "neighbours_there_Å": "O 2.02, O 2.02, O 2.09, O 2.25, O 2.27, O 2.31, O 2.33", "guest_moves_Å": 1.9, "film's_largest_move_Å": 0.7}, {"top_eV": 2.76, "neighbours_at_the_top_Å": "O 1.98, O 2.01, O 2.11, O 2.17, O 2.22, O 2.33", "next_site_eV": 0.83, "neighbours_there_Å": "O 1.96, O 2.04, O 2.06, O 2.08, O 2.23, O 2.76", "guest_moves_Å": 2.6, "film's_largest_move_Å": 1.8, "lesser_sites_passed": 2}, {"top_eV": 1.46, "neighbours_at_the_top_Å": "O 1.94, O 2.01, O 2.12, O 2.37, O 2.54, O 2.56, O 2.79, O 2.92", "next_site_eV": 1.08, "guest_moves_Å": 1.5, "film's_largest_move_Å": 0.7, "lesser_sites_passed": 1}, {"top_eV": 2.5, "next_site_eV": 1.74, "neighbours_there_Å": "O 1.88, O 2.11, O 2.12, O 2.15, O 2.33, O 2.35", "guest_moves_Å": 2.0, "film's_largest_move_Å": 0.3}], "film's_bonds_changed_at_the_end": {"broken": {"Ta–O": 2}, "made": {"Ta–O": 2}}, "lasting_change_in_the_film_eV": 0.23}}, "cell 2": {"search": "16 paths that a learned potential proposed, 1018 pulls and 34 bands met 418 sites and 115 converged saddles, in 44,481 force calls, of which the last 5,835 gained little or nothing. It had gone on from a lower site that was found after it first ended.", "r²SCAN": {"lowest_site": {"film's_bonds_changed": {"broken": {"Ta–O": 12}, "made": {"Ta–O": 11}}, "neighbours_Å": "O 1.93, O 2.06, O 2.18, O 2.19, O 2.26, O 2.32, O 2.52", "guest's_Bader_charge_e": 2.7, "cell's_moment_μB": 0, "film's_strain_energy_eV": 6.88}, "highest_top": {"distance_from_the_lowest_site_Å": 4.1, "film's_bonds_changed_since_then": {"broken": {"Ta–O": 12}, "made": {"Ta–O": 11}}, "guest's_Bader_charge_e": 2.66, "cell's_moment_μB": 0, "film's_strain_energy_eV": 7.07, "atoms_within_3.6_Å_of_the_guest_xyz": "O 1.15 -1.55 -0.10; O -0.56 -0.60 1.81; O -1.55 1.27 0.35; O 1.57 1.14 -0.77; O 0.68 1.53 2.05; Ta -1.27 1.21 2.46; O 0.01 -1.75 -2.55; O -1.21 -2.84 0.51; Ta 3.17 0.05 -0.91; O -0.75 2.73 -1.81; Ta 0.74 -3.31 0.58; O 0.75 3.50 0.08; Ta -1.42 3.29 -0.02"}, "hops": [{"top_eV": 2.9, "neighbours_at_the_top_Å": "O 1.96, O 1.98, O 2.06, O 2.06, O 2.54, O 2.67, O 2.70", "next_site_eV": 1.27, "guest_moves_Å": 0.2, "film's_largest_move_Å": 1.6, "lesser_sites_passed": 7}, {"top_eV": 2.83, "top_is": "the highest point of a pull or a band, as no saddle converged", "neighbours_at_the_top_Å": "O 1.97, O 2.03, O 2.04, O 2.22, O 2.29", "next_site_eV": 1.62, "neighbours_there_Å": "O 2.00, O 2.12, O 2.20, O 2.20, O 2.24, O 2.31, O 2.41", "guest_moves_Å": 1.7, "film's_largest_move_Å": 0.9, "lesser_sites_passed": 1}, {"top_eV": 3.14, "next_site_eV": 1.8, "neighbours_there_Å": "O 2.04, O 2.09, O 2.14, O 2.19, O 2.20, O 2.37", "guest_moves_Å": 3.7, "film's_largest_move_Å": 1.0, "lesser_sites_passed": 2}, {"top_eV": 2.4, "next_site_eV": 1.67, "guest_moves_Å": 2.5, "film's_largest_move_Å": 1.2, "lesser_sites_passed": 2}, {"top_eV": 2.67, "neighbours_at_the_top_Å": "O 2.03, O 2.04, O 2.06, O 2.07, O 2.31, O 2.51, O 2.92", "next_site_eV": 1.62, "neighbours_there_Å": "O 2.04, O 2.06, O 2.08, O 2.08, O 2.14, O 2.30, O 2.96", "guest_moves_Å": 2.0, "film's_largest_move_Å": 0.8, "lesser_sites_passed": 1}, {"top_eV": 3.11, "neighbours_at_the_top_Å": "O 2.02, O 2.06, O 2.08, O 2.11, O 2.27, O 2.42, O 2.68, O 2.70", "next_site_eV": 2.21, "neighbours_there_Å": "O 1.99, O 2.04, O 2.06, O 2.08, O 2.24, O 2.30, O 2.77", "guest_moves_Å": 2.6, "film's_largest_move_Å": 1.1}], "film's_bonds_changed_at_the_end": {"broken": {"Ta–O": 13}, "made": {"Ta–O": 18}}, "lasting_change_in_the_film_eV": -0.43}}}, "doubts": ["Some of these results are doubtful; see the notes after them."], "notes_on_the_results": {"doubts": ["In cell 3 the guest leaves the film damaged, so a lower way probably exists, which may be a collective one."]}, "run_times": ["further relaxations at one charge, in r²SCAN at the searches' cutoff, in our DFT code, 3 runs (106 atoms): 83 to 92 s each on one H100.", "a stretch of the search for hops, in r²SCAN at the searches' cutoff, in our DFT code, 13 runs (106 atoms): 288 to 1,494 s each on one H100.", "searches for saddles and their ends with a learned potential, and not DFT, 10 runs (106 atoms): 461 to 763 s each on one shared H100.", "saddles from proposed paths, in r²SCAN at the searches' cutoff, in our DFT code, 5 runs (106 atoms): 52 to 228 s each on one H100.", "single points in r²SCAN, with the search for lower states, in our DFT code, 14 runs (105 to 106 atoms): 126 to 851 s each on 8 vCPUs (AMD EPYC 9755).", "single points in r²SCAN, then r²SCAN+rVV10, then PBEsol, with the search for lower states, in our DFT code, 9 runs (106 atoms): 172 to 266 s each on 8 vCPUs (AMD EPYC 9755).", "single points in HSE06, then DD-PBE0, with the search for lower states, in our DFT code, 9 runs (106 atoms): 17 to 26 s each on one H100.", "relaxations of the film with the guest taken out, in r²SCAN at the searches' cutoff, in our DFT code, 5 runs (105 atoms): 332 to 669 s each on 4 vCPUs (AMD EPYC 9755).", "bands that could complete a lower chain, in r²SCAN at the searches' cutoff, in our DFT code, 3 runs (106 atoms): 32 to 60 s each on one H100."]}